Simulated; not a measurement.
{"material": "amorphous Zr₃₁Cu₂₇Mo₂₆N₁₆", "family": "amorphous metals", "design": {"base": "Zr", "second": "Cu", "second_percent": 27, "third": "N", "third_percent": 16, "fourth": "Mo", "fourth_percent": 26}, "nominal_atomic_percent": {"Cu": 27.0, "Mo": 26.0, "N": 16.0, "Zr": 31.0}, "method": "One cell of this glass, which learned potentials quenched from the melt and DFT then relaxed. One cell's values scatter about the glass's. Where there is nitrogen, springs keep its atoms from pairing while a cell is hot, so a real melt might lose that nitrogen as gas. So fast a quench leaves more disorder than a real glass has, and the composition may really crystallise or unmix. VASP then calculated the cells in r²SCAN at one k-point, without spin. A cell counts as relaxed if no force is over 0.15 eV/Å. For the moduli, our DFT code relaxed the atoms of this cell further, to a tolerance of 0.01 eV/Å, in r²SCAN at one k-point, at VASP's volume and with spin treated as in VASP. No atom moved by more than 0.07 Å. Our DFT code then relaxed the atoms again under each of six strains, at ±1%. A cell gives no moduli if an atom then moves by over 0.15 Å. One k-point is coarse for a metal, so a finer mesh could move the moduli either way. The moduli are Voigt's averages, an upper bound. Neighbours are counted within the mean of their solid-angle shells (but within 0.4 Å of the sum of their covalent radii for a pair with N), and their means are over the atoms. The mean bond length averages each kind of bond's median. The formation energy is from the elements' crystals and molecules, whose runs had their own cutoff and k-meshes, with no correction.", "check_against_measurements": {"summary": "Against measurements on amorphous metals, this method's mean error, and its root-mean-square error in a change, were: density 3% high and 9% (31 cases); Young's modulus 9% low and 17% (58 cases, and 2 with no value). Over amorphous materials of all sorts, they were 1% high and 2% for 50 bond lengths, and 1% high and 13% for 53 coordination numbers. No formation energy or thermal conductivity was compared. Magnetisations were compared almost only for alloys rich in Fe, Co and Ni. The spins start parallel, so a dilute alloy can keep a moment here and really be no ferromagnet, as Co₄₅Y₅₅ did, with 0.12 T. Moduli for which DFT relaxed the atoms under strain, as here, weren't compared with measurements. In those that were, a learned potential proposed how the atoms shift, which relaxes them less fully, and so gives stiffer values. So this record's method is probably further below measured moduli, on average, than that comparison shows.", "properties": {"density": {"bar": "missed, with an error in a change of 9%, against a bar of 5.5% and 80% for predicting no change", "least_change_taken_as_resolved": "10%"}, "Young's modulus": {"bar": "unchecked", "least_change_taken_as_resolved": "22%"}}}, "atoms_in_the_cell": {"Cu": 26, "Mo": 25, "N": 16, "Zr": 30}, "density_g_per_cm3": 7.899, "youngs_modulus_gpa": 111.13, "mean_coordination": 11.01, "mean_bond_length_angstrom": 2.784, "formation_energy_ev_per_atom": -0.32, "bulk_modulus_gpa": 154.254, "shear_modulus_gpa": 40.267, "failures": [], "structure_from_the_learned_potential": {"cubic_cell_side_angstrom": 11.411, "positions_angstrom": {"Cu": [[3.289, 0.888, 6.81], [0.132, 9.532, 10.037], [11.191, 6.207, 2.995], [11.012, 7.468, 5.17], [9.487, 5.901, 7.472], [4.646, 11.318, 8.741], [8.99, 6.772, 4.037], [5.948, 3.47, 3.333], [7.533, 0.959, 0.207], [6.013, 11.158, 4.141], [10.294, 7.749, 8.822], [0.277, 6.222, 7.034], [3.745, 6.285, 3.182], [4.457, 7.257, 0.967], [4.548, 1.785, 4.703], [7.412, 6.457, 8.262], [1.034, 11.384, 6.173], [5.377, 1.365, 10.513], [6.118, 6.032, 3.4], [5.559, 0.149, 6.493], [3.6, 5.196, 10.16], [7.253, 8.472, 4.193], [0.796, 1.656, 8.069], [10.697, 9.94, 5.338], [7.702, 1.347, 3.157], [9.635, 11.078, 10.886]], "Mo": [[1.757, 5.458, 4.745], [10.239, 9.003, 3.007], [3.356, 2.522, 8.918], [3.181, 3.319, 3.026], [0.233, 3.546, 3.391], [0.149, 0.424, 3.671], [10.38, 4.741, 5.33], [8.796, 8.258, 6.635], [5.193, 4.831, 1.191], [1.288, 2.124, 1.359], [11.227, 3.948, 7.957], [7.045, 2.177, 5.518], [2.521, 7.058, 6.691], [1.405, 3.32, 10.299], [2.337, 4.595, 7.726], [0.524, 0.732, 10.632], [5.122, 2.826, 7.027], [6.032, 6.6, 10.524], [0.42, 10.481, 1.507], [0.664, 8.819, 7.245], [3.743, 3.124, 0.251], [4.966, 7.217, 5.449], [7.344, 3.509, 0.599], [2.502, 9.021, 0.804], [4.232, 4.625, 5.179]], "N": [[6.882, 7.434, 6.328], [1.871, 7.433, 11.105], [8.199, 9.903, 7.861], [4.105, 10.439, 1.451], [1.578, 1.951, 3.525], [8.542, 1.18, 6.891], [4.263, 7.89, 7.399], [8.782, 5.042, 1.005], [3.319, 1.672, 1.617], [8.598, 3.65, 5.365], [5.923, 8.474, 9.775], [7.672, 10.533, 11.013], [8.095, 3.413, 9.814], [3.252, 9.628, 4.111], [9.022, 8.389, 1.006], [10.918, 4.344, 10.008]], "Zr": [[0.816, 6.183, 9.737], [3.446, 9.67, 6.147], [11.072, 7.823, 0.677], [1.838, 2.66, 5.601], [3.029, 0.256, 11.337], [8.16, 10.812, 5.576], [4.856, 8.984, 2.875], [1.632, 8.374, 3.55], [6.007, 3.756, 9.692], [8.607, 4.101, 3.116], [8.444, 3.315, 7.614], [7.428, 0.369, 8.638], [9.896, 2.349, 10.15], [5.563, 9.959, 11.207], [7.702, 6.808, 1.445], [9.924, 1.419, 1.815], [10.802, 4.441, 0.841], [5.405, 1.177, 1.916], [3.532, 8.053, 9.543], [10.033, 1.933, 5.439], [7.263, 5.396, 5.649], [2.87, 0.067, 3.149], [4.893, 5.749, 7.812], [2.167, 5.668, 1.221], [6.163, 8.947, 7.71], [10.282, 10.84, 7.979], [2.035, 10.751, 8.637], [8.855, 5.387, 10.172], [8.034, 10.105, 1.821], [8.258, 8.701, 10.222]]}}, "structure_relaxed_by_dft": {"cubic_cell_side_angstrom": 11.381, "positions_angstrom": {"Cu": [[3.316, 0.891, 6.789], [0.082, 9.421, 9.968], [11.127, 6.218, 3.057], [10.946, 7.458, 5.207], [9.43, 5.797, 7.474], [4.671, 11.336, 8.717], [8.894, 6.711, 4.112], [5.958, 3.445, 3.366], [7.524, 0.962, 0.208], [5.984, 11.104, 4.118], [10.221, 7.732, 8.729], [0.239, 6.261, 7.091], [3.766, 6.331, 3.144], [4.363, 7.303, 0.862], [4.574, 1.795, 4.694], [7.379, 6.358, 8.305], [1.1, 11.324, 6.133], [5.368, 1.419, 10.461], [6.159, 5.973, 3.45], [5.589, 0.18, 6.496], [3.521, 5.202, 10.033], [7.209, 8.469, 4.091], [0.722, 1.555, 8.046], [10.679, 9.967, 5.259], [7.656, 1.355, 3.159], [9.613, 10.963, 10.894]], "Mo": [[1.747, 5.45, 4.715], [10.065, 8.908, 3.028], [3.29, 2.594, 8.755], [3.193, 3.366, 3.029], [0.218, 3.523, 3.4], [0.169, 0.395, 3.621], [10.436, 4.71, 5.373], [8.722, 8.183, 6.584], [5.166, 4.857, 1.246], [1.262, 2.147, 1.352], [11.306, 3.895, 7.997], [7.076, 2.13, 5.516], [2.458, 7.139, 6.608], [1.452, 3.331, 10.267], [2.29, 4.688, 7.63], [0.532, 0.625, 10.557], [5.189, 2.857, 7.025], [6.009, 6.48, 10.568], [0.433, 10.511, 1.458], [0.678, 8.834, 7.188], [3.73, 3.172, 0.227], [4.966, 7.235, 5.367], [7.32, 3.515, 0.592], [2.454, 9.109, 0.747], [4.212, 4.693, 5.144]], "N": [[6.767, 7.207, 6.562], [1.829, 7.505, 11.073], [8.147, 9.842, 7.864], [4.109, 10.479, 1.379], [1.584, 1.967, 3.521], [8.601, 1.118, 6.909], [4.22, 7.918, 7.311], [8.744, 5.016, 1.055], [3.33, 1.765, 1.616], [8.642, 3.592, 5.399], [5.927, 8.357, 9.753], [7.659, 10.478, 10.931], [8.106, 3.286, 9.796], [3.269, 9.63, 4.062], [8.992, 8.357, 1.007], [10.92, 4.327, 10.028]], "Zr": [[0.744, 6.234, 9.734], [3.494, 9.705, 6.094], [11.017, 7.809, 0.689], [1.847, 2.632, 5.595], [3.027, 0.388, 11.285], [8.119, 10.71, 5.586], [4.814, 8.982, 2.781], [1.575, 8.45, 3.59], [6.022, 3.791, 9.617], [8.615, 4.044, 3.138], [8.475, 3.211, 7.651], [7.451, 0.324, 8.705], [9.929, 2.284, 10.233], [5.525, 9.967, 11.09], [7.702, 6.788, 1.499], [9.88, 1.422, 1.802], [10.8, 4.484, 0.878], [5.378, 1.19, 1.888], [3.542, 8.005, 9.49], [10.088, 1.825, 5.47], [7.227, 5.278, 5.715], [2.882, 0.129, 3.154], [4.858, 5.789, 7.72], [2.181, 5.738, 1.175], [6.139, 8.933, 7.686], [10.205, 10.792, 7.952], [2.089, 10.678, 8.671], [8.884, 5.306, 10.15], [7.96, 10.061, 1.783], [8.211, 8.631, 10.122]]}}, "run_times": ["tight r²SCAN relaxation in our DFT code, 6 runs (97 to 103 atoms): 41 to 129 s each on 16 vCPUs (AMD EPYC, Intel Xeon).", "r²SCAN relaxations in our DFT code at a strain of each sign, 27 runs (97 to 103 atoms): 65 to 239 s each on 16 vCPUs (AMD EPYC, Intel Xeon)."]}